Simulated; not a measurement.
{"formula": "MgZn4O5", "space_group": "P3m1", "property": "point defect", "of": {"defect": "interstitial H"}, "method": {"name": "r²SCAN supercell at one k-point, searched from several starting structures in PBEsol, relaxed in VASP, given its energies by single points in our DFT code, corrected for its size, and set against HSE06's band edges", "program": "VASP 6.6.1 for the supercells' structures, with our DFT code for their energies, our DFT code for the band edges and the permittivity, and pydefect 0.10.1 for the correction", "known_error": "Hydrogen's levels were 0.07 eV from measured ones on average in eight semiconductors; formation energies were 0.5 eV off for Schottky and Frenkel pairs, nearly all in halides, and a like calculation of neutral oxygen vacancies was 0.8 eV off. All those tests but the oxygen vacancies' had VASP's energies for the supercells, and not our DFT code's. The cells weren't relaxed again in our DFT code, which would usually change the energies only slightly."}, "notes": ["Charges from +1 to −1 were calculated, in a supercell of 180 atoms whose images lie 9.7 Å apart. There, at one mean-value k-point, away from Γ, VASP relaxed twelve defect structures with PBEsol, and then, with r²SCAN, the best at each charge that the defect held. A relaxation stops, often at its first step in the second functional, once it is predicted to gain under 4 meV more in the first or 8 meV in the second, and that gain is counted. One that runs out of steps may have up to 50 meV left. The size correction (after Kumagai and Oba) uses a static permittivity of 8.1 to 8.7 by axis.", "Only its likeliest places were calculated, so a lower one may have been missed. Only the nearest neighbours are listed, so longer bonds may be left out. HSE06 often makes so wide a gap too narrow, by a few tenths of an eV or, in the widest, by over 2 eV, so levels may lie further from one edge or both than is given, and one just inside the true gap may be missed. The edges' error also passes into the formation energies of charged states, and of those with a shallow or localised carrier.", "The remaining notes are on the crystal's structure and ground state.", "The gap of an oxide of Zn, Cd, In or tetravalent Sn in r²SCAN is often half the real one."], "structure": {"cell": {"a": 3.245, "c": 25.895}, "sites": [["Mg", "1a", 0, 0, 0], ["Mg", "1a", 0, 0, 0.1993], ["Zn", "1a", 0, 0, 0.3981], ["Zn", "1a", 0, 0, 0.5985], ["Zn", "1a", 0, 0, 0.799], ["Zn", "1b", "1/3", "2/3", 0.0984], ["Zn", "1b", "1/3", "2/3", 0.2978], ["Zn", "1b", "1/3", "2/3", 0.4983], ["Zn", "1b", "1/3", "2/3", 0.6988], ["Zn", "1b", "1/3", "2/3", 0.8992], ["O", "1a", 0, 0, 0.1229], ["O", "1a", 0, 0, 0.3215], ["O", "1a", 0, 0, 0.522], ["O", "1a", 0, 0, 0.7224], ["O", "1a", 0, 0, 0.9235], ["O", "1b", "1/3", "2/3", 0.0221], ["O", "1b", "1/3", "2/3", 0.2214], ["O", "1b", "1/3", "2/3", 0.4218], ["O", "1b", "1/3", "2/3", 0.6222], ["O", "1b", "1/3", "2/3", 0.8227]], "relaxed_in": "r²SCAN", "starting_structure": "a calculated one from the Materials Project"}, "values": {"host_band_gap_eV": 2.73, "stable_charges": [1, 0], "transition_levels": [{"charges": "+1/0", "above_valence_band_eV": 2.67, "below_conduction_band_eV": 0.05, "kind": "shallow donor"}], "formation_energy_with_fermi_level_at_valence_band_top_eV": {"+1": -0.73, "0": 1.95, "-1": 5.35}, "formation_energy_with_fermi_level_in_mid_gap_eV": 0.64, "growth_for_these_energies": {"favours_the_defect": "most", "chemical_potentials_from_elements_at_0_K_eV": {"H": -0.71}, "in_equilibrium_with": ["H₂ gas at 1000 K and 1 bar"]}}, "ground_state": {"method": "r²SCAN", "program": "our DFT code", "energy_above_hull_meV_per_atom": 22, "magnetic_order": "none"}, "notes_on_the_results": {"notes": ["Aligned by the mean electrostatic potential, HSE06's valence-band top lies 0.92 eV below r²SCAN's, and its conduction-band bottom 0.35 eV above r²SCAN's, whose gap is 1.45 eV with the supercell's settings. Unless it is said below, a deep level stays put while those edges move, so its depth changes by that edge's shift.", "The formation energies and levels are from single points in our DFT code with r²SCAN, at the same k-point, on the structures that VASP relaxed: the perfect cell's and the defect's at charges of +1, 0 and −1. The elements' energies are our DFT code's too, as the chemical potentials are. The structures, the spins, the orbitals that decide which states count and the band masses are VASP's. So are r²SCAN's own gap and band edges above.", "The level (+1/0) is shallow: no deeper state of its electron was found by a search that began in PBEsol, and a hydrogen-like model with a calculated band mass of 0.27 free-electron masses binds it by roughly 0.054 eV. No negative state was found to be stable in the gap (though the crossing (+1/−1) lies only 0.31 eV inside the conduction band).", "At a charge of +1, it has 1 O at 0.96 Å, and one Zn atom has moved 0.7 Å away from it.", "At a charge of −1 it or the atoms near it can rearrange, but the best such structure that was found misses being stable by 0.68 eV where it comes nearest: it has 3 Zn at 1.84 to 1.87 Å.", "H₂ is taken as no richer than at 1000 K and 1 bar, and all else is at 0 K. Steam and hydrogen's other gaseous compounds are counted only as solids at 0 K, so in a crystal that hydrogen reduces easily the true formation energy is higher. With the Fermi level less than 0.73 eV above the valence-band top its energy is below zero, so it would form until it had pushed the Fermi level back."]}, "run_times": {"this_property": ["Our DFT code, r²SCAN single point (20 atoms, 49 k-points): 9 s on 4 vCPUs (AMD EPYC).", "Our DFT code, HSE06 single point (20 atoms, 144 k-points): 2.2 min on 16 vCPUs (AMD EPYC).", "Our DFT code, r²SCAN single point with band energies (20 atoms, 144 k-points, bands at 4 k-points): 19 s on 4 vCPUs (AMD EPYC).", "Our DFT code, r²SCAN DFPT Γ-point phonons, permittivity and Born charges with their ground state (20 atoms, 144 k-points, further k-points of its own for the field's response): 92 s on 16 vCPUs (AMD EPYC).", "pydefect, finite-size charge corrections, 12 runs: 2 to 3 s each on 4 vCPUs (Intel Xeon), summing to 31 s.", "Our DFT code, r²SCAN single point, 4 runs (1 k-point): from 4.5 min (181 atoms, charged cell) to 8.4 min (181 atoms, spin-polarised) on 4 vCPUs (Intel Xeon), summing to 23 min.", "Its runs, timed or not, include those on the perfect crystal, and any on an element, but not those behind its hull of competing phases."]}}